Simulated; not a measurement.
{"formula": "CrFe4Al3", "space_group": "P4/mmm", "property": "electric field gradients and quadrupole couplings", "method": {"name": "r²SCAN", "program": "dft", "known_error": "In our tests on 74 crystals, none a known magnet or with a U, 83 quadrupole couplings lay typically 10% from the measured ones, but small ones can be far off, and in four salts with nearly degenerate d orbitals Fe's Mössbauer splittings were mostly 1.6 to 3 times too large."}, "notes": ["The gradients are for atoms at rest. Vzz is the tensor's principal value of largest size. A coupling is the size of eQVzz/h, for the isotope's tabulated quadrupole moment Q (Stone, IAEA, INDC(NDS)-0833, 2021). A site's number counts its element's sites in the structure's order.", "The gradients are those of the magnetic state, whose order, uneven filling of the orbitals or slight distortion can give a site a gradient or an asymmetry that the structure's symmetry forbids. Where it makes a site's atoms differ, the largest is given. An NQR line leaves out the hyperfine field of that order, which would split it.", "The remaining notes are on the crystal's structure and ground state.", "r²SCAN puts the magnetic metals Cr, Fe and Co too low in energy beside many of their compounds, so one that has been made can seem unstable, most of all where that element is among its competing phases.", "r²SCAN can give a metal moments that are too large, or that the real one lacks, and can choose the wrong order."], "caution": "Some of these results are doubtful; see the notes after them.", "values": {"sites": {"Cr": {"Vzz_1e21_V_per_m2": 0.76, "asymmetry": 0.0, "isotope": "53Cr", "quadrupole_coupling_size_MHz": 2.75, "highest_NQR_line_MHz": 1.37}, "Fe1": {"Vzz_1e21_V_per_m2": -0.33, "asymmetry": 0.0}, "Fe2": {"Vzz_1e21_V_per_m2": 1.94, "asymmetry": 0.0}, "Al1": {"Vzz_1e21_V_per_m2": 0.11, "asymmetry": 0.0, "Vzz_axis": "along c", "isotope": "27Al", "quadrupole_coupling_size_MHz": 0.383, "highest_NQR_line_MHz": 0.115}, "Al2": {"Vzz_1e21_V_per_m2": -0.62, "asymmetry": 0.0, "Vzz_axis": "along c", "isotope": "27Al", "quadrupole_coupling_size_MHz": 2.2, "highest_NQR_line_MHz": 0.661}}}, "structure": {"cell": {"a": 2.935, "c": 11.323}, "sites": [["Cr", "1a", 0, 0, 0], ["Fe", "2h", 0.5, 0.5, 0.1168], ["Fe", "2h", 0.5, 0.5, 0.374], ["Al", "1b", 0, 0, 0.5], ["Al", "2g", 0, 0, 0.2498]], "relaxed_in": "r²SCAN", "starting_structure": "a calculated one from the Alexandria database"}, "ground_state": {"method": "r²SCAN", "program": "dft", "energy_above_hull_meV_per_atom": 160, "magnetic_order": "antiferromagnetic"}, "notes_on_the_results": {"notes": ["At Al1, a coarser mesh of k-points changes the gradient by 6%.", "By Löwdin's projections, Al1's p orbital along the axis of Vzz holds 0.81 electrons, and the two across it 0.83 each on average; Al2's p orbital along the axis of Vzz holds 0.92 electrons, and the two across it 0.83 each on average. These counts move charge from anions to cations, so they compare only between sites with like neighbours, and to about 0.03 electron. In our tests an imbalance of under 0.2 electron followed the gradient poorly.", "At Cr, Fe1 and Fe2, a coarser mesh of k-points may change the gradient by up to a quarter, or by 0.04 × 10²¹ V/m² where it is small."]}, "run_times": {"this_property": ["r²SCAN single point with electric field gradients, 2 runs (16 atoms, spin-polarised): 20 s (432 k-points) and 29 s (968 k-points) on 16 vCPUs (AMD EPYC).", "r²SCAN single point (16 atoms, 576 k-points, spin-polarised): 30 s on 16 vCPUs (AMD EPYC).", "Together these used 21 vCPU-minutes."]}}